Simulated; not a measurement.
{"formula": "Fe4Pd3Pt", "space_group": "Pmma", "property": "magnetocrystalline anisotropy and orbital moments", "method": {"name": "r²SCAN with spin–orbit coupling, in the projected form, by second variation, summed by tetrahedra, without the spins' canting", "program": "dft", "known_error": "On 20 ferromagnetic metals in our tests, given their measured structures and orders, it had the measured easy direction for 16 and the anisotropy constant within a factor of two for 10, but another order can reverse its sign. r²SCAN has no unique form for spins that can tilt. On 60 random magnets with small cells, in the DFT code but with smearing, older PAW data and coarser k-meshes, the spin–orbit part in its multicollinear form, which we trust less, differed from the projected form's by a median of 21%, and had the other sign for 6."}, "notes": ["The anisotropy field is 2K/M, the magnetic hardness is √(K/μ₀M²), and the bound on the energy product is for a coercivity as large as that field.", "With so heavy an element, second variation can be a third off a self-consistent result.", "The anisotropy is for 0 K, and includes the dipolar energy. We haven't tested the orbital moments against measurements.", "An element's sites are numbered as they come in the structure.", "The remaining notes are on the crystal's structure and ground state.", "r²SCAN puts the magnetic metals Cr, Fe and Co too low in energy beside many of their compounds, so one that has been made can seem unstable, most of all where that element is among its competing phases.", "r²SCAN can give a metal moments that are too large, or that the real one lacks, and can choose the wrong order."], "structure": {"cell": {"a": 8.767, "b": 5.433, "c": 4.621}, "sites": [["Fe", "4g", 0, 0.2521, 0], ["Fe", "4k", 0.25, 0.2557, 0.3464], ["Pd", "2c", 0, 0, 0.5], ["Pd", "2e", 0.25, 0, 0.8577], ["Pd", "2f", 0.25, 0.5, 0.8551], ["Pt", "2d", 0, 0.5, 0.5]], "relaxed_in": "r²SCAN", "starting_structure": "a calculated one from the Alexandria database"}, "values": {"anisotropy_constant_MJ_per_m3": 0.11, "anisotropy_energy_meV_per_magnetic_atom": 0.018, "easy_axis": "c", "hard_axis": "a", "direction_is_clear_of_the_k_point_error": true, "anisotropy_field_T": 0.18, "magnetic_hardness_parameter": 0.25, "bound_on_the_energy_product_kJ_per_m3": 186, "spin_magnetisation_T": 1.47, "orbital_moments_μB": {"spins along c": {"Fe1": 0.057, "Fe2": 0.071, "Pd1": 0.017, "Pd2": 0.033, "Pd3": 0.028, "Pt": 0.1}, "spins along b": {"Fe1": 0.055, "Fe2": 0.065, "Pd1": 0.03, "Pd2": 0.036, "Pd3": 0.024, "Pt": 0.096}}}, "ground_state": {"method": "r²SCAN", "program": "dft", "energy_above_hull_meV_per_atom": 28, "magnetic_order": "ferromagnetic"}, "notes_on_the_results": {"notes": ["Spin–orbit coupling is added to the collinear state by second variation. In r²SCAN the spin moments within atomic spheres are Fe1 3.23, Fe2 3.28, Pd1 0.32, Pd2 0.38, Pd3 0.37, Pt 0.40 μB. The magnetic atoms are taken to be those of Fe1 and Fe2.", "The easiest direction is c. Spins along b cost 0.0182 meV per magnetic atom more, and along a, the hardest, 0.1440. The barrier between the first two is K = 0.106 MJ/m³, to within about 0.048 from the k-points and how they are summed.", "In meV per magnetic atom, the energy along b less that along c is made of +0.050 from spin–orbit coupling in second variation with smearing, −0.002 from removing the smearing and −0.030 from the dipolar fields between the atoms (without a sample's shape). Half the change in each element's spin–orbit energy is Fe +0.026, Pd +0.087, Pt −0.049. That splits what two elements cause together equally between them, and would add up to the first part if second order were exact.", "Orbital moments are means over a site's atoms, projected on orthogonalised (Löwdin) atomic orbitals, in second variation, and positive where parallel to the atom's spin.", "The dipolar part is summed over the spin density of the run without spin–orbit coupling. It leaves out each atom's field on itself, taking an atom to be all the points that lie nearest to it. With touching spheres as the atoms, it would be −0.029 meV per magnetic atom, in place of −0.030.", "In its projected form, r²SCAN sees the spin density only along the direction that is being tested, so a tilt of the spins away from that direction has no exchange field. Symmetry lets the spins cant when they lie along some of these directions. The projected form leaves out the energy of that canting, which can exceed the whole anisotropy, and reverse its sign.", "The finest k-mesh has 5,184 points. The directions' energies are summed on it by tetrahedra, which have no smearing but converge more slowly with the k-mesh. The density, the spin and orbital moments and the elements' shares have a Gaussian smearing of 0.1 eV. The PAW data and the cutoff, of 627 eV, are the defaults of the DFT code."]}, "run_times": {"this_property": ["r²SCAN single point (16 atoms, 192 k-points, spin-polarised): 67 s on 8 vCPUs (Intel Xeon).", "NumPy and SciPy, dipolar sum over the spin density: 12 s on 8 vCPUs (Intel Xeon).", "r²SCAN single point with force-theorem magnetic anisotropy, continued from the converged state, 2 runs (16 atoms, 192 k-points, spin-polarised): 9.8 min (1,536-point k-mesh for the non-self-consistent bands) and 27 min (5,184-point k-mesh for the non-self-consistent bands) on 8 vCPUs (Intel Xeon).", "Together these used 5.1 vCPU-hours."]}}